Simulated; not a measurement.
{"formula": "CaTa4O11", "space_group": "P6_322", "property": "the electronic and static permittivities, Born charges and optical vibrations at Γ", "method": {"name": "the dielectric response, starting from the crystal as relaxed in r²SCAN+D4", "program": "our DFT code", "run_in": "r²SCAN+D4", "as_run": ["Our DFT code calculated the response to a field by perturbation theory in r²SCAN, and the vibrations at Γ from displacements in r²SCAN+D4, for the relaxed crystal."], "by_quantity": ["birefringence: r²SCAN, of the electrons alone, at long wavelengths; in size", "electronic permittivity: r²SCAN", "refractive index: r²SCAN, of the electrons alone, at long wavelengths"], "in_general": "Perturbation theory gives the electronic permittivity and, except in most magnets, the Born charges. Where it can't take the ground state's functional, another stands in. Harmonic vibrations give the ions' part. Against measurements, r²SCAN's electronic permittivity was typically 5% off (HSE06's 2%), at worst 31% high or 66% low, and the top frequency 3%. Across 120 crystals, r²SCAN's static permittivity was typically 4% off below 20, and 21% above. Our DFT code gives the electrons' response and force constants. A repeat uses VASP. Our own scripts take slopes where runs give only forces or Berry phases, impose symmetry and sum rules, find the modes, and apply Gonze and Lee's formulas."}, "notes": ["Our DFT code calculated the response to a field by perturbation theory in r²SCAN, and the vibrations at Γ from displacements in r²SCAN+D4, for the relaxed crystal."], "values": {"electronic_permittivity": "4.73 (in r²SCAN)", "static_permittivity": 36.8, "refractive_index": "2.176 (in r²SCAN)", "birefringence": "0.058 (in r²SCAN)", "lowest_optical_vibration_at_Γ_in_cm⁻¹": 63, "highest_vibration_at_Γ_without_the_longitudinal_shift_in_cm⁻¹": 908, "highest_vibration_at_Γ_with_the_longitudinal_shift_in_cm⁻¹": 913}, "structure": {"cell": {"a": 6.212, "c": 12.27}, "sites": [["Ca", "2c", "1/3", "2/3", 0.25], ["Ta", "2d", "1/3", "2/3", 0.75], ["Ta", "6g", 0.6413, 0, 0], ["O", "4f", "1/3", "2/3", 0.0342], ["O", "6g", 0.246, 0, 0], ["O", "12i", 0.0542, 0.4336, 0.6559]], "relaxed_in": "r²SCAN+D4", "starting_structure": "a measured one from the Crystallography Open Database"}, "notes_on_the_results": {"notes": ["Electronic permittivity ε∞, with the ions held: 4.65 in the plane of a and b and 4.90 along c, with a mean of 4.73. Well below the gap and above the vibrations, the mean gives a refractive index of 2.176, and the birefringence is 0.058, with the higher index for a field along c.", "Born charges in e, as means over directions: Ca +2.52, Ta1 +7.52 (principal values +6.28, +6.28 and +9.99), Ta2 +7.08 (principal values +6.15, +6.74 and +8.36), O1 −2.73 (principal values −3.36, −3.36 and −1.48), O2 −2.87 (principal values −5.46, −2.18 and −0.98), O3 −2.87 (principal values −5.59, −1.97 and −1.04).", "Static permittivity, with the ions free and the cell held: 31.0 in the plane of a and b and 48.4 along c, with a mean of 36.8. Of the 32.1 that the ions add to the mean, 6.20 comes from the vibration at 116 cm⁻¹ (kinetic energy 60% Ta, 22% Ca and 18% O), 5.84 from that at 173 cm⁻¹ (45% Ca, 42% O and 14% Ta) and 4.00 from that at 278 cm⁻¹ (69% O and 31% Ta). The polar vibrations' mean frequency, weighted by what each adds and taken over inverse squares, is 168 cm⁻¹.", "Optical vibrations at Γ, without the longitudinal shift, run from 63 to 908 cm⁻¹, and number 93. The lowest one's kinetic energy is 90% Ta, and the highest one's 100% O. With the field that a long polar wave brings, the highest frequency in any direction is 913 cm⁻¹."]}, "run_times": {"this_calculation": ["Our DFT code, r²SCAN+D4 finite-difference Γ-point phonons with their ground state (32 atoms, 32 k-points): 2.0 min on 16 vCPUs (AMD EPYC).", "Our DFT code, r²SCAN DFPT permittivity and Born charges with their ground state (32 atoms, 32 k-points, further k-points of its own for the field's response): 22 s on 16 vCPUs (AMD EPYC).", "Together these used 38 vCPU-minutes."]}}